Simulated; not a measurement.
{"property": "local vibrational modes of a defect", "host": "bulk 2H-WSe₂", "formula": "WSe2", "defect": "N on a site of Se", "symbol": "N_Se", "charge": "-1", "space_group_of_the_host": "P6_3/mmc", "series": ["Local modes of an atom on a site of Se in bulk 2H-WSe₂", "Local modes of N_Se in bulk 2H-WSe₂, by charge", "Local modes of N_Se(-1) across hosts"], "method": "Every value is calculated by DFT, and not measured, in the plane-wave PAW program VASP 6.6.1, and is in the meta-GGA r²SCAN unless it's under another method's name. The cell has 72 sites, on the measured lattice (Schutte et al., Journal of Solid State Chemistry, 1987, doi:10.1016/0022-4596(87)90057-0), with one mean-value k-point, a cutoff of 500 eV and the PAW files N_GW_new, Se_GW and W_sv_GW. Its charge has a uniform background, and its forces no correction for that. Each run began with a rough one in PBEsol, from neutral atoms, whose mismatch in charge can set off a BRMIX warning there. The form and spin that it starts from were the lowest at this charge in HSE06, in a search of many sites, shapes and spins in our DFT code, on an earlier build, in which this charge is stable for some Fermi levels. That leaves out states whose carrier spreads into the host's bands. Such a search misses a lower form in about 4% of cases. r²SCAN relaxed that start, and moved the light atom (N#1) by ±0.02 Å along three axes. The other force constants began as the perfect supercell's in r²SCAN, with guessed springs for new bonds. Those that a local mode needs were then calculated, by further moves along it, until at least 95% of it lay along calculated moves. That analysis is by our own code. To compare methods, the screened hybrid HSE06 and the GGAs PBEsol and RPBE were each set to relax the defect in that cell, and to move it there along the highest of those modes, up to three (only the highest of a degenerate set), allowing for a small change in their shape. All keep that one lattice. Each method's own would change its values. There is no dispersion term, spin–orbit coupling, temperature or zero-point expansion of the lattice.", "lab_check": "For modes of heavier atoms, r²SCAN passed a check against 45 measured lines in semiconductors, with none in an oxide. It found no mode for one. Its harmonic values of the rest were 2.0% off on average and 9% at worst, and its changes between defects in one host were 8% off, with the right sign in 269 of the 270 that were over 3%. HSE06 was about 2% off, and PBEsol and RPBE 3 to 4% too low. Over both H and heavier atoms, 45 isotope shifts were 4.6% off. Most of the measured lines were read in abstracts, reviews and tables, and no mode in a gap of the host's bands was among them.", "known_error": "In 95 defects in oxides, nitrides and other crystals with wide gaps, a cell of about twice this size changed local modes by 0.5% on average and 2.6% at most, but for one that relaxed otherwise. A 2×2×2 k-mesh changed those of about 120 defects by 0.2% on average and 3% at most. Harder PAW files at 950 eV changed 115 defects' modes by 0.5% on average and 7% at most. Moving every atom changed three defects' by at most 0.2%. A mode near a band's edge can count as local in one cell and not in another, and one can be missed if it's weakly localised, above all in a gap, or if it lies mostly on a displaced neighbour. Under 1,000 cm⁻¹ HSE06's values, which come from its forces, are now and then rough. ", "definitions": "A local mode here lies outside the perfect crystal's phonon bands (over 1% above their top, or in a gap and 2.5% clear of them), and has at least 30% of its kinetic energy on the light atoms and their neighbours. The defect's other atoms may have modes of their own, which are given apart, and only where they were calculated and lie over 2% above the bands. The point group is that of the atoms within about 3 Å of the defect, to 0.05 Å. Modes that it makes degenerate are given as one, at their mean, since the cell's shape and its k-points can split them, and can lower the point group too. Wavenumbers are harmonic unless they're called anharmonic, and are for each element's commonest isotope. Whether a mode shows in infrared absorption or Raman scattering isn't calculated. A light atom's force constants and own wavenumbers are with every other atom held, along its three principal axes, and aren't lines of a spectrum. Its quartiles are those of the wavenumbers among which its kinetic energy along that axis is shared once all atoms move. Inside the host's bands these are rough, since they rest mostly on the perfect crystal's force constants, and are no sharp lines. A small v is a vacancy.", "structure_in_r²SCAN": {"shape": "One N lies 0.68 Å from a 3-fold site of Se, with 3 W at 2.02 Å.", "point_group": "C3v", "atoms_Å": {"N#1": "0.000 0.000 0.000", "W#2": "1.513 -0.878 1.001", "W#3": "-0.004 1.749 1.002", "W#4": "-1.515 -0.873 1.004"}, "largest_force_left_eV/Å": 0.008}, "electrons_in_r²SCAN": {"net_spin_μB": 0, "least_gap_within_one_spin_at_the_k_point_eV": 1.32, "energies_of_other_net_spins_above_it_unrelaxed_eV": {"2 μB": 1.34}}, "top_of_the_host's_phonon_bands_in_r²SCAN": "313 cm⁻¹, from the force constants of a perfect cell of 120 sites. Those lack the long-range field of the longest longitudinal optical waves, which may lie higher, or in a gap. Without that field a gap among the optical bands can also close, and a mode in it then isn't listed.", "local_modes": [{"r²SCAN_wavenumber_cm⁻¹": 575, "degeneracy": 2, "split_in_this_cell_into_cm⁻¹": [577, 574], "lies": "84% above the host's phonon bands", "shares_of_its_kinetic_energy": {"N#1": 0.97}, "isotopes_in_r²SCAN": [{"change": "¹⁵N in place of ¹⁴N at N#1", "wavenumber_cm⁻¹": 557, "shift_cm⁻¹": -18.7}], "by_method_cm⁻¹": {"r²SCAN": 577, "HSE06": 578, "PBEsol": 573, "RPBE": 561}, "methods'_range_as_%_of_their_mean": 3.0}, {"r²SCAN_wavenumber_cm⁻¹": 573, "degeneracy": "unclear, as this cell splits it from a partner, or mixes it with another mode, or its partner was missed", "lies": "83% above the host's phonon bands", "motion": "It mainly stretches W#4–N#1.", "shares_of_its_kinetic_energy": {"N#1": 0.96, "W#4": 0.03}, "moves_for_a_longest_of_1": {"N#1": "0.48 0.35 -0.81"}, "changes_of_bonds_with_those_moves": {"N#1–W#2": 0.21, "N#1–W#3": 0.11, "N#1–W#4": 0.96}, "direction_of_N#1's_move": "36° from the c axis", "isotopes_in_r²SCAN": [{"change": "¹⁵N in place of ¹⁴N at N#1", "wavenumber_cm⁻¹": 554, "shift_cm⁻¹": -18.6}], "by_method_cm⁻¹": {"r²SCAN": 573, "HSE06": 580, "PBEsol": 559, "RPBE": 551}, "methods'_range_as_%_of_their_mean": 5.1}, {"r²SCAN_wavenumber_cm⁻¹": 169, "degeneracy": 1, "lies": "in the gap between the host's phonon bands, from 147 to 175 cm⁻¹", "motion": "It's mostly a motion of other atoms, with under a tenth of its kinetic energy on N#1.", "shares_of_its_kinetic_energy": {"W#3": 0.21, "W#4": 0.19, "W#2": 0.18}, "moves_for_a_longest_of_1": {"N#1": "0.00 0.03 0.76", "W#2": "0.80 -0.50 0.08", "W#3": "-0.01 1.00 0.07", "W#4": "-0.84 -0.47 0.04"}, "changes_of_bonds_with_those_moves": {"N#1–W#2": 0.49, "N#1–W#3": 0.5, "N#1–W#4": 0.49}, "by_method_cm⁻¹": {"r²SCAN": 169, "HSE06": 172, "PBEsol": 165, "RPBE": 164}, "methods'_range_as_%_of_their_mean": 4.9}], "light_atoms_in_r²SCAN": [{"atom": "N#1", "neighbours_Å": {"W#2": 2.015, "W#3": 2.015, "W#4": 2.016}, "principal_axes": [{"axis": "-0.67 0.75 -0.02", "force_constant_eV/Å²": 16.7, "own_wavenumber_cm⁻¹": 569, "quartiles_cm⁻¹": [580, 580, 580]}, {"axis": "0.75 0.67 0.05", "force_constant_eV/Å²": 16.5, "own_wavenumber_cm⁻¹": 565, "quartiles_cm⁻¹": [570, 570, 570]}, {"axis": "-0.05 -0.01 1.00", "force_constant_eV/Å²": 16.1, "own_wavenumber_cm⁻¹": 560, "quartiles_cm⁻¹": [570, 570, 570]}]}], "bonds_by_method_Å": {"mean from N#1 to W#2, W#3 and W#4": {"r²SCAN": 2.016, "HSE06": 2.008, "PBEsol": 2.013, "RPBE": 2.03}}, "host_crystal": {"primitive_cell_Å": ["3.2820 0.0000 0.0000", "-1.6410 2.8423 0.0000", "0.0000 0.0000 12.9600"], "supercell_matrices": {"72 sites": [[-2, 2, 0], [-4, -2, 0], [1, 0, 1]]}}, "run_times": ["r²SCAN relaxation, force constants and local modes, in VASP, in the small cell (72 atoms): 2,016 s on 16 vCPUs (AMD EPYC).", "HSE06 relaxation and displacements, in VASP, in the small cell (72 atoms): 7,635 s on 32 vCPUs (AMD EPYC).", "PBEsol relaxation and displacements, in VASP, in the small cell (72 atoms): 828 s on 16 vCPUs (AMD EPYC).", "RPBE relaxation and displacements, in VASP, in the small cell (72 atoms): 751 s on 16 vCPUs (AMD EPYC).", "r²SCAN single point at another spin, in VASP, in the small cell (72 atoms): 170 s on 32 vCPUs (AMD EPYC)."]}